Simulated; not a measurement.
{"formula": "KCo5S8", "space_group": "C2/m", "property": "relaxed structure and formation energy", "method": {"name": "r²SCAN", "program": "dft", "known_error": "On compounds other than oxides and halides in our tests, it missed measured formation enthalpies by 0.06 eV per atom and volumes by 1.6% on average. Its competing phases and elements may have used any of our builds. Put on one zero, their energies agreed within 0.13 meV per atom in nine of ten, but about one magnetic run in fifty ended in another state."}, "notes": ["A learned potential took the relaxation's first steps, and DFT finished it. No distortion of lower symmetry was looked for, except any that an order of spins or orbitals brings, so the crystal may be unstable against one.", "The hull is built from a list of measured and predicted phases of these elements, in the same method. Most of those were relaxed by a learned potential and then loosely by DFT, which in a few left the potential's cell as it was.", "In our tests the cohesive energies of 22 transition metals missed by 0.4 eV per atom on average, and a compound carries its elements' errors in proportion.", "A label such as Co1 counts that element's sites, in the structure's order.", "The formation energy is relative to bcc K, ferromagnetic fcc Co (lower in r²SCAN than its usual form) and orthorhombic S₈.", "Our list of phases has no other structure of this formula, so none was compared."], "caution": "Some of these results are doubtful; see the notes after them.", "structure": {"cell": {"a": 17.245, "b": 3.332, "c": 8.204, "beta": 106.6}, "sites": [["K", "2a", 0, 0, 0], ["Co", "2d", 0, 0.5, 0.5], ["Co", "4i", 0.1591, 0, 0.4737], ["Co", "4i", 0.2035, 0, 0.8263], ["S", "4i", 0.0779, 0, 0.6353], ["S", "4i", 0.2608, 0, 0.3459], ["S", "4i", 0.3242, 0, 0.0184], ["S", "4i", 0.4151, 0, 0.6674]], "relaxed_in": "r²SCAN", "before_relaxation": {"source": "a calculated one from the Alexandria database", "space_group": "C2/m", "cell": {"a": 17.384, "b": 3.368, "c": 8.141, "beta": 106.74}, "sites": [["K", "2a", 0, 0, 0], ["Co", "2d", 0, 0.5, 0.5], ["Co", "4i", 0.1589, 0, 0.4718], ["Co", "4i", 0.2029, 0, 0.8239], ["S", "4i", 0.0777, 0, 0.6335], ["S", "4i", 0.2612, 0, 0.3476], ["S", "4i", 0.3228, 0, 0.0192], ["S", "4i", 0.4145, 0, 0.6667]]}}, "values": {"formation_energy_eV_per_atom": -0.604, "energy_above_hull_meV_per_atom": 13, "cohesive_energy_eV_per_atom": 4.04, "band_gap_eV": 0.49, "gap_is_direct": false, "least_direct_gap_eV": 0.82, "density_g_per_cm3": 4.34, "volume_Å3_per_atom": 16.13, "magnetic_order": "none", "dimensions_of_bonding": 3, "is_polar": false, "nearest_neighbours_Å": {"Co–S": 2.19, "K–S": 3.18}, "neighbours": {"K": "10 S (4 at 3.18, 4 at 3.50 and 2 at 3.61 Å) and 2 K at 3.33 Å", "Co1": "6 S (4 at 2.23 and 2 at 2.27 Å) [CoS₆ octahedron, angles 83 to 97°]", "Co2 and Co3": "6 S at 2.19 to 2.39 Å and 1 Co at 2.77 Å [CoS₆ octahedron, angles 84 to 100°]", "S1": "4 Co (1 at 2.19, 2 at 2.23 and 1 at 2.28 Å) and 1 K at 3.61 Å", "S2": "5 Co (1 at 2.29, 2 at 2.38 and 2 at 2.39 Å)", "S3 and S4": "3 Co at 2.22 to 2.27 Å and 2 K at 3.18 to 3.50 Å"}, "lowest_mixture_of_other_formulas": [{"formula": "Co3S4", "space_group": "Fd-3m", "share_of_atoms": 0.821, "formation_energy_eV_per_atom": -0.541, "structure_is_from": "the Materials Project"}, {"formula": "K2S3", "space_group": "Cmc2_1", "share_of_atoms": 0.153, "formation_energy_eV_per_atom": -0.955, "structure_is_from": "the Materials Project"}, {"formula": "K2CoS2", "space_group": "Ibam", "share_of_atoms": 0.025, "formation_energy_eV_per_atom": -1.06, "structure_is_from": "the Materials Project"}], "energy_above_that_mixture_meV_per_atom": 13}, "notes_on_the_results": {"notes": ["With a gap as narrow as this crystal's, r²SCAN can put the wrong valley lowest, as it does in Ge.", "Through its 6 S, Co1 shares edges with 6 Co, and corners with 4 Co (Co–S–Co 131°). Through its 6 S, Co2 shares a face with 1 Co, edges with 6 Co, and corners with 4 Co (Co–S–Co 129 to 131°). Through its 6 S, Co3 shares a face with 1 Co, edges with 4 Co, and corners with 6 Co (Co–S–Co 129 to 131°). That count leaves out K.", "The relaxed crystal is itself among the listed phases, one from Alexandria.", "No lower state came from starting with parallel or opposed spins.", "The band gap is indirect, from a point near k = (0.77, 0.01, 0.28) to a point near k = (0.05, 0.4, 0.48). The least direct gap lies at a point near k = (0.07, 0.2, 0.38). Here k is in the reciprocal axes of the conventional cell.", "In r²SCAN, a gap as narrow as this crystal's is often half the real one, or less."]}, "run_times": {"relaxation_and_ground_state": ["The learned potential PET-OMat, first guess at the structure, which DFT may not use (14 atoms): 11 s on 4 vCPUs (Intel Xeon).", "r²SCAN single point, 3 runs (14 atoms, 60 k-points): from 9 s (light settings) to 57 s (spin-polarised) on 4 vCPUs (Intel Xeon), summing to 91 s.", "r²SCAN single point, 6 runs (14 atoms): from 12 s (192 k-points) to 37 s (144 k-points, spin-polarised, light settings) on 16 vCPUs (Intel Xeon), summing to 2.2 min.", "r²SCAN relaxation, 3 runs (14 atoms): from 14 s (96 k-points, 6 steps) to 72 s (192 k-points, spin-polarised, 7 steps) on 16 vCPUs (Intel Xeon), summing to 2.5 min.", "r²SCAN single point with band energies, 2 runs (14 atoms, 120 k-points): 11 s (bands at 45 k-points) and 20 s (bands at 174 k-points) on 16 vCPUs (Intel Xeon).", "r²SCAN single point with band energies (14 atoms, 120 k-points, bands at 15 k-points): 19 s on 4 vCPUs (Intel Xeon).", "Together these used 92 vCPU-minutes."]}}